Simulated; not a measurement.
{"property": "binding energies and charge levels of a defect pair", "host": "zinc-blende AlAs", "formula": "AlAs", "space_group": "F-43m", "defect": "an interstitial H next to an interstitial H", "symbol": "H_i–H_i", "method": "The defects' values and the gaps are calculated by DFT, and not measured. The main ones are the hybrid HSE06's, with r²SCAN's beside them where those were obtained. The program is the DFT code, a plane-wave PAW code, at 420 eV, with one mean-value k-point in each supercell. In every functional the cell is held at r²SCAN's lattice, and the host's sites and the distances between them are r²SCAN's. At each charge r²SCAN relaxed many starts in the small cell (sites, bonds made or broken, spins and random moves), and the best of those in the main cell. HSE06 then relaxed the best few at the charges that might be stable, with further starts where a carrier might settle on one atom. In the main cell the lowest states' energies add r²SCAN's change from that k-point to a 2×2×2 mesh. Charged cells have Kumagai and Oba's correction (Phys. Rev. B 89, 195205), by our own code, with the static permittivity. Band edges are the perfect crystal's in the same functional, a hybrid's from a coarse mesh plus r²SCAN's change to a fine one, and they aren't shifted to the measured gap. As a check of the size, r²SCAN's lowest structures were relaxed again in the large cell. There is no spin–orbit coupling, dispersion term or vibrational energy. Each run's spin is collinear and fixed. Open shells with no net spin were tried only on dangling bonds in a covalent crystal, or where some moments had turned over by themselves. Holes on separate anions were mostly tried only with parallel spins, so their net spin is undecided.", "known_error": "Against 60 measured levels of pairs, most of them in Si and none a deep one in an oxide, this method's HSE06 missed by 0.09 eV on average and by at most 0.42, so close levels or spins may be in the wrong order, and 14 of the 60 came out metastable or at or beyond a band's edge. Against 18 measured binding energies HSE06 missed by 0.21 eV on average and by at most 0.74, nearly always binding too strongly. Other functionals' values weren't checked against measurements. Levels in wide-gap oxides and nitrides are probably less sure, since they move with the share of exact exchange. The large cell moved about 95% of r²SCAN's levels and bindings by 0.09 eV or less, though it tends to move a layered host's further. Searching 61 defects again, with three times the random moves, found a lower state in HSE06 for 5 of them, by 0.2 to 0.5 eV, and at 7 of 183 stable charges.", "definitions": "The two parts are nearest neighbours of their kinds of site, and an interstitial lies beside its partner or on an atom beside it. A binding energy is the separate parts' energy less the pair's, so it's positive where they attract. At a fixed charge the parts share it in the cheapest way that their counted states allow, which may leave a hole (h⁺) or an electron (e⁻) to the crystal. At a given Fermi level each has its own stable charge, and electrons come and go at that level. A neutral defect is the lowest of its neutral state and its charged ones with their carriers given to the crystal, at the band's edge or self-trapped. Each charge has the lowest sites, shape and spin that were found for it, so a level may join states on unlike sites. Levels are thermodynamic. Stable charges, structures and unlabelled values are HSE06's. A level at or just beyond an edge is of a localised state, and may lie inside the real gap, above all where HSE06's is too narrow. Another functional's values are for the same charges, from its own valence band, and may lie outside its own gap. They're left out where no such state was obtained in it, or its lowest isn't counted. A state isn't counted if a carrier has over 30% of its weight spread on the far half of the atoms, so shallow, hydrogen-like levels are missing, and such a donor or acceptor shows as charged across the gap. Nor is one in which the host breaks down at an extreme charge, by joining its anions with more holes than the parts bring or by further atoms leaving their sites, though most that have a milder charge's shape do count, as do most pairs with v_O at +2. Such states weren't searched in full. A state's energy is its cell's less the perfect cell's, with its electrons exchanged at the valence band's top and no reservoir for its atoms. Its nearest atoms are in Å from its middle. An atom's moment is the spin in its share of the cell, which can be a neighbour's dangling bond's. A small v is a vacancy.", "notes_with_values_in_HSE06_unless_they_name_another_method": [], "band_gap_eV": {"HSE06": 2.09, "r2SCAN": 1.82}, "binding_energies": {"at_fixed_charge": [{"reaction": "H_i(-1) + H_i(+1) → H_i–H_i(0)", "binding_eV": {"HSE06": 1.98, "r2SCAN": 1.93, "r2SCAN_in_the_large_cell": 1.92}}], "by_fermi_level_in_HSE06": [{"fermi_level": "the valence band's top", "reaction": "H_i(+1) + H_i(+1) + 2 e⁻ → H_i–H_i(0)", "binding_eV": {"HSE06": -0.09}}, {"fermi_level": "mid-gap", "reaction": "H_i(-1) + H_i(-1) → H_i–H_i(0) + 2 e⁻", "binding_eV": {"HSE06": 1.97}}, {"fermi_level": "the conduction band's bottom", "reaction": "H_i(-1) + H_i(-1) → H_i–H_i(0) + 2 e⁻", "binding_eV": {"HSE06": -0.12}}], "between_neutral_defects_in_HSE06": {"binding_eV": {"HSE06": 3.11}, "with_their_carriers_in_the_crystal": []}}, "stable_charges_in_HSE06": [0], "charge_transition_levels": [], "levels_at_or_just_beyond_an_edge_in_HSE06": [{"transition": "(0/-2)", "above_valence_band_eV": {"HSE06": 2.17, "r2SCAN": 1.91}, "below_conduction_band_in_HSE06_eV": -0.08}], "parts_alone": {"H_i": {"stable_charges_in_HSE06": [1, -1], "charge_transition_levels": [{"transition": "(+1/-1)", "above_valence_band_eV": {"HSE06": 1.04, "r2SCAN": 0.81, "r2SCAN_in_the_large_cell": 0.82}, "below_conduction_band_in_HSE06_eV": 1.05}], "levels_of_metastable_charges_between": [{"transition": "(+1/0)", "above_valence_band_eV": {"HSE06": 1.6, "r2SCAN": 1.32, "r2SCAN_in_the_large_cell": 1.32}, "below_conduction_band_in_HSE06_eV": 0.49}, {"transition": "(0/-1)", "above_valence_band_eV": {"HSE06": 0.47, "r2SCAN": 0.31, "r2SCAN_in_the_large_cell": 0.31}, "below_conduction_band_in_HSE06_eV": 1.62}]}}, "states": [{"method": "HSE06, with r²SCAN's change to the finer mesh in its energy", "charge": 2, "stable_for_fermi_levels_eV": null, "net_spin_μB": 0, "structure": "One H lies between the sites, with 1 As at 1.55 Å and 1 Al at 1.85 Å. One H lies between the sites, with 1 As at 1.54 Å. Those two atoms are 3.03 Å apart. Of the host's other atoms, these have drawn apart: Al–As from 2.46 to 3.33 Å and Al–As from 2.46 to 3.36 Å.", "energy_eV": {"HSE06": -30.602}, "of_which_Kumagai_Oba_correction_eV": 0.474}, {"method": "HSE06, with r²SCAN's change to the finer mesh in its energy", "charge": 1, "stable_for_fermi_levels_eV": null, "net_spin_μB": 1, "structure": "One H lies between the sites, with 1 As at 1.55 Å and 1 Al at 1.87 Å. One H lies between the sites, with 1 Al at 1.67 Å and 1 As at 1.76 Å. Those two atoms are 3.15 Å apart. Of the host's other atoms, these have drawn apart: Al–As from 2.46 to 3.35 Å and Al–As from 2.46 to 3.41 Å. Its largest moments, in μB, are 0.34 on As, 0.18 on H and 0.11 on Al.", "energy_eV": {"HSE06": -29.186}, "of_which_Kumagai_Oba_correction_eV": 0.123}, {"method": "HSE06, with r²SCAN's change to the finer mesh in its energy", "charge": 0, "stable_for_fermi_levels_eV": [0.0, 2.09], "net_spin_μB": 0, "structure": "One H lies between the sites, with 1 H at 0.76 Å, 4 Al at 2.28 to 2.73 Å and 1 As at 2.47 Å. One H lies between the sites, with 1 H at 0.76 Å, 3 Al at 2.29 to 2.68 Å and 1 As at 2.47 Å. Those two atoms are 0.76 Å apart.", "energy_eV": {"HSE06": -30.872}, "of_which_Kumagai_Oba_correction_eV": 0, "nearest_atoms": ["H -0.38 -0.03 0.02", "H 0.38 0.03 -0.02", "Al -1.43 -1.46 1.46", "Al 1.42 1.43 1.46", "Al 1.42 -1.46 -1.43", "Al -1.42 1.43 -1.43", "As 2.85 -0.01 0.01", "As -2.85 -0.01 0.01", "As 0.00 2.86 0.01", "As 0.00 -0.01 -2.86", "As 0.00 -2.88 0.01", "As 0.00 -0.01 2.88"]}, {"method": "HSE06, with r²SCAN's change to the finer mesh in its energy", "charge": -2, "stable_for_fermi_levels_eV": null, "net_spin_μB": 0, "structure": "One H lies between the sites, with 2 Al at 1.81 to 2.03 Å. One H lies between the sites, with 2 Al at 1.84 to 1.85 Å. Those two atoms are 4.28 Å apart.", "energy_eV": {"HSE06": -26.534}, "of_which_Kumagai_Oba_correction_eV": 0.412}], "search": {"charges_tried": [-4, -3, -2, -1, 0, 1, 2, 3, 4], "r2SCAN_relaxations_in_the_small_cell": 448, "r2SCAN_relaxations_in_the_main_cell": 39, "HSE06_relaxations": 9}, "host_crystal": {"lattice": "relaxed in r²SCAN", "primitive_cell_Å": ["2.8390 -2.8390 0.0000", "-2.8390 0.0000 -2.8389", "2.8390 2.8390 0.0000"], "atoms_Å": ["Al 0.0000 0.0000 0.0000", "As 1.4195 -1.4195 -1.4195"], "static_permittivity_in_r2SCAN_xx_yy_zz": [10.2, 10.2, 10.2], "supercells": {"small": {"atoms": 64, "nearest_image_Å": 11.4}, "main": {"atoms": 216, "nearest_image_Å": 17.0, "matrix": [[-3, -6, -3], [-3, 0, 3], [-3, 0, -3]], "k_point": [0.23, -0.23, -0.25]}, "large": {"atoms": 512, "nearest_image_Å": 22.7}}}, "run_times": ["search of many r²SCAN relaxations, four at a time, in the small cell, 11 runs (65 to 66 atoms): 662 to 2,215 s each on 16 vCPUs (AMD EPYC).", "r²SCAN relaxation, in the main cell, 40 runs: 5 to 13 s each on one H100.", "HSE06 band edges, in the primitive cell (2 atoms): 7 s on 32 vCPUs (AMD EPYC).", "r²SCAN band edges, in the primitive cell, 2 runs (2 atoms): 5 to 24 s each on 32 vCPUs (AMD EPYC).", "HSE06 relaxation, in the main cell, 10 runs: 11 to 46 s each on one H100.", "r²SCAN single point, in the main cell on 2×2×2 k-points, 22 runs: 8 to 17 s each on one H100.", "r²SCAN single point, in the main cell, 7 runs: 4 to 7 s each on one H100.", "r²SCAN relaxation, in the large cell, 4 runs: 11 to 22 s each on one H100."]}